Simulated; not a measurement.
{"formula": "MgInGaO4", "space_group": "R3m", "property": "large polarons", "method": {"name": "r²SCAN, by Fröhlich's model and Feynman's solution of it, from the band masses, the Born charges and the vibrations at Γ", "program": "dft", "known_error": "In our tests on six simple semiconductors and halides, the electrons' coupling lay within 20% of the value that follows from measurements in five (listed by Devreese, arXiv:cond-mat/0004497) and was half of it in CuCl (whose measured phonon we took from memory), and holes, edges of d or f bands and compounds of Pb, Bi or Po weren't tested."}, "notes": ["Spin–orbit coupling is left out. Where an edge is made of the levels of In, other than s levels, it can change that carrier's mass severalfold, and the other values change with the mass.", "Masses are in electron masses, at the polar phonons' energy from each band edge, and α is the Fröhlich coupling. The model leaves out short-range forces, which can trap a carrier whatever its α.", "Here k is in the reciprocal vectors of the cell that is given.", "The remaining notes are on the crystal's structure and ground state.", "The gap in r²SCAN is typically 20 to 30% too narrow, by our tests."], "structure": {"cell": {"a": 3.337, "c": 25.276}, "sites": [["Mg", "3a", 0, 0, 0], ["In", "3a", 0, 0, 0.2136], ["Ga", "3a", 0, 0, 0.4279], ["O", "3a", 0, 0, 0.0917], ["O", "3a", 0, 0, 0.3507], ["O", "3a", 0, 0, 0.504], ["O", "3a", 0, 0, 0.9212]], "relaxed_in": "r²SCAN", "starting_structure": "a calculated one, made by putting other elements into a structure from the Materials Project or the Crystallography Open Database and relaxing it with the learned potential PET-OMat"}, "values": {"electron_frohlich_coupling": 1.19, "electron_polaron_binding_meV": 89, "electron_polaron_mass_m_e": 0.34, "hole_frohlich_coupling": null, "hole_polaron_binding_meV": null, "hole_polaron_mass_m_e": null, "mean_longitudinal_polar_phonon_meV": 73}, "ground_state": {"method": "r²SCAN", "program": "dft", "energy_above_hull_meV_per_atom": 30, "magnetic_order": "none"}, "notes_on_the_results": {"notes": ["ε∞ is 3.67 and ε₀ is 9.39, and 1/ε∞ − 1/ε₀, as a mean over directions, is 0.165. The longitudinal polar modes that screen most lie between 53 and 84 meV.", "Electrons, at Γ: the conductivity mass is 0.27, and α uses ⟨√m⟩² = 0.27. Summed over the polar modes, α is 1.19, and with a mean phonon of 73 meV the length √(ħ/2mω) is 13.8 Å. The polaron is bound by 88.7 meV, and its mass is 0.34.", "Holes, at a point near k = (0.12, 0.12, 0): the conductivity mass is 2.8, and α uses ⟨√m⟩² = 4.3. Summed over the polar modes, α is 4.70, and with a mean phonon of 73 meV the length √(ħ/2mω) is 3.5 Å. The polaron is bound by 369 meV, and its mass is 18. With the band's anisotropy, the coupling is taken to add to the polaron's mass as α = 5.91 would in a round band. By direction and band, the masses run from about 1.5 to 15 or more, so one mass stands for them only roughly. The polaron's mass is unsure, since at so strong a coupling it rises steeply with any error in α, and the carrier may trap itself. None of these numbers for the holes counts as a value, since in r²SCAN another valley at the zone-boundary point k = (0, 0.5, 1), or a flat stretch of the band, lies within 0.05 eV of their edge, and the model leaves that out."]}, "run_times": {"this_property": ["r²SCAN DFPT Γ-point phonons, permittivity and Born charges with their ground state (7 atoms, 256 k-points, further k-points of its own for the field's response): 24 s on 16 vCPUs (Intel Xeon).", "r²SCAN single point with band energies, 6 runs (7 atoms, 121 k-points): from 5 s (bands at 37 k-points) to 24 s (bands at 197 k-points) on 4 vCPUs, summing to 62 s.", "Together these used 11 vCPU-minutes."]}}